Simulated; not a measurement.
{"step": "Ru(C2H5)Cp(CO)2* → Ru(C2H4)Cp(CO)2* + H*", "covered_by": "O*, 16 in the cell, or 10.1 a nm²", "abbreviations": {"Cp": "cyclopentadienyl, C5H5"}, "face": "Ru(0001)", "about": "Part of a network of reactions for the thermal atomic layer deposition of Ru on itself. The slab was cut from the crystal at rev-vdW-DF2's lattice (a = 2.711, c = 4.276 Å), and is 6.4 Å thick, with its lowest 50% of atoms held. In rev-vdW-DF2's tests of this slab with Cl, CO and an adatom, a finer k-mesh than the energies' moved an energy of adsorption by up to 0.01 eV (0.5%), a wider cell (where the site was the same) by 0.01 eV (0.6%), and more held layers by 0.07 eV (3.3%), where the percentages are of those energies' mean size.", "method": "Plane-wave PAW DFT in our DFT code. rev-vdW-DF2 made the structures and vibrations, from starts that learned potentials proposed, and r²SCAN+rVV10, optB88-vdW and RPBE are single points on those structures. optB88-vdW is close kin to rev-vdW-DF2, so their agreement shows little. RPBE has no dispersion, so it binds large fragments too weakly, to the slab and to each other. A star marks what is adsorbed. Energies are electronic, with no zero-point energy unless they say so. PET-MAD ran with D3 dispersion. The slab is Ru100, with its lowest 50 atoms held, in a cell of 1.59 nm² by 27.5 Å, with a dipole correction. Its k-mesh is 2×2 shifted for structures and 3×3 shifted for energies, which are extrapolated from a Gaussian smearing of 0.2 eV. Each energy had a search for lower electronic states. rev-vdW-DF2's also tested for a magnet, and the other methods have spin only where it found one. In a bond or a structure the slab's atoms are marked (s) and the layer's (l), and z is from the slab's highest atom under the layer alone. Atoms count as bonded within 1.22 times the sum of their covalent radii plus 0.1 Å, and hollows of different stacking aren't told apart. Wavenumbers are with the slab held still, so by the reduced mass the stretch of a bond to one of its atoms is too low, by up to about half where that atom is much the lighter. The layer is held still too, so the stretch of a heavy atom's bond to one of its light atoms can be several times too low. The layer's copies are spectators, and whatever the equation names is added to them. Every structure has that same count, which stay whole on the slab but are arranged anew, and its energy is taken against the layer alone, as its own search arranged it, which needn't be the lowest way. What is added can squeeze the spectators into the rest of a small cell, which can cost more than on a wide face at this coverage. Only a metal atom that is added, bare or in a complex, may bond to spectators, and not if one of its ligands is their like. Any other bond to one counts as another species, and so as another step. Whether such a layer would form, or last at a process's temperature, isn't tested here. Each reactant and product is at its lowest found, in a cell of its own with the whole layer. But Ru(C2H5)Cp(CO)2* was sought by landing the free molecule, so a lower form may lie behind a barrier. A path may pass through such a form, and the values still count from the given one.", "the_layer_alone_in_rev-vdW-DF2": {"copies_by_their_bonds": {"O to 3 Ru": 16}}, "search": "The learned potential PET-MAD began 18 scans and 40 guesses with the bonds half made, tried tops in 112 further arrangements of the spectators, and refined the lowest. DFT tried 3 of its lowest paths, and a lower one may exist. Moves between sites, of the spectators too, are taken to be faster than the step.", "known_errors": ["Against 15 barriers of small molecules on Ru, Rh, Ir and NiAl, derived from measurements (three are those of functionals that match molecular beams, one of them RPBE), the mean absolute error was 0.41 eV (46% of the mean size) in rev-vdW-DF2, 0.50 (55%) in r²SCAN+rVV10, 0.35 (39%) in optB88-vdW and 0.16 (18%) in RPBE. On average rev-vdW-DF2 put the 7 from the gas 0.56 eV (77%) too low, the 5 splittings on the surface 0.29 eV (31%) too low and the 3 recombinations 0.28 eV (22%) too high. In rev-vdW-DF2, 29 differences between them of over 0.2 eV (0.87 on average) were 58% off, and 86% had the right sign. So rev-vdW-DF2 missed our pass mark (0.2 eV and 25%, with differences under 50% off and 85% right in sign). RPBE met it. Trends between faces are barely tested. No measured case had a halogen, a precursor or a large ligand, or was on Mo or a silicide.", "In all 26 whole reactions that were checked against tabulated enthalpies (of metal halides, carbonyls and RuO₄), all four methods put the way from the gaseous precursor to the film too far uphill, by a mean 1.6 to 1.9 eV a molecule (47% to 57% of the mean size). Their spread doesn't show this error, and how it's shared among the steps is unknown.", "That check is of clean faces. Among spectators only two values were checked, water's binding among O on Ru and CO's barrier to burning among O on Rh (with 0.44 of a layer, against the measured 0.5), and the mean absolute error was 0.18 eV (20% of the mean size) in rev-vdW-DF2, 0.33 (37%) in r²SCAN+rVV10, 0.18 (21%) in optB88-vdW and 0.27 (30%) in RPBE. These are too few for a pass.", "A lower arrangement may exist. A fragment that is no step's reactant has seldom had such a start.", "Of 161 random states and tops on covered faces, a search twice as long from another seed found one lower by over 0.1 eV for 29 (18%), by 1.12 eV at most, and only a higher one for 25. It found one for 1 of the 2 that had none.", "In 14 random cases with no spin in the narrower cells, VASP's r²SCAN+rVV10 gave the saddles' heights over their two ends within 0.008 eV of this program's on average (1.0% of their mean size), and 0.04 eV at worst."], "outcome": "The top is a saddle that was converged on DFT's forces, with a negative curvature along its mode. DFT relaxations from its two sides gave the structures before and after it. Those could stop at 0.05 eV/Å, so either may be a shelf and no true minimum.", "top_above_the_reactants_eV": {"covered": {"rev-vdW-DF2": 0.83, "r²SCAN+rVV10": 1.2, "optB88-vdW": 0.69, "RPBE": -0.71, "range": "1.91 eV, 223% of their mean size (0.51 eV without RPBE)"}, "clean": {"rev-vdW-DF2": 0.7, "r²SCAN+rVV10": 0.72, "optB88-vdW": 0.76, "RPBE": 0.98}}, "top_above_the_free_molecule_eV": {"covered": {"rev-vdW-DF2": -0.4, "r²SCAN+rVV10": -0.59, "optB88-vdW": -0.54, "RPBE": 0.87, "range": "1.46 eV, 243% of their mean size (0.19 eV without RPBE)", "signs": "differ, but only by RPBE's"}, "clean": {"rev-vdW-DF2": -2.11, "r²SCAN+rVV10": -2.6, "optB88-vdW": -1.88, "RPBE": 0.64}}, "rise_of_the_top_from_the_clean_face_eV": {"rev-vdW-DF2": 1.71, "r²SCAN+rVV10": 2.01, "optB88-vdW": 1.34, "RPBE": 0.23, "range": "1.78 eV, 135% of their mean size (0.67 eV without RPBE)", "signs": "agree"}, "rates": {"about": "By transition-state theory, at kT/h over the highest in free energy of the top and the two sides, with no tunnelling, diffusion or count of equivalent paths. Where two fragments meet, a constant is per site, and is to be multiplied by both coverages. The adsorbate's atoms vibrate harmonically on a rigid slab, with imaginary modes and those under 50 cm⁻¹ raised to that, which understates the entropy of what is loosely bound. They leave out the layer's own vibrations and the entropy of its arrangements. The products apart have no energy here, so no rise to them is counted.", "°C": [200, 300, 400], "forward": {"rev-vdW-DF2_zero_point_change_to_the_top_eV": -0.1, "rev-vdW-DF2_prefactor_over_the_top_at_300_°C_per_s": "5.3e+14", "log10_rate_constant_per_s": {"rev-vdW-DF2": [6.9, 8.3, 9.3], "r²SCAN+rVV10": [2.9, 5.0, 6.5], "optB88-vdW": [8.3, 9.5, 10.3], "RPBE": [13.0, 13.1, 13.1], "range": [10.1, 8.1, 6.6], "range_without_RPBE": [5.4, 4.5, 3.8]}}, "from_the_gas": {"about": "Of an ideal gas that is trapped at every collision, and then either leaves or takes this step, on 15 sites a nm². It assumes a free way to where the path begins, which may be a ready hole in the layer, so the real chance may be orders of magnitude lower.", "collisions_per_site_and_s_at_10_Pa": [5100.0, 4600.0, 4300.0], "log10_chance_per_collision_if_the_way_in_is_free": {"rev-vdW-DF2": [-0.9, -1.5, -2.0], "r²SCAN+rVV10": [0.0, -0.2, -0.7], "optB88-vdW": [-0.1, -0.5, -1.0], "RPBE": [-24.6, -21.4, -19.2], "range": [24.6, 21.2, 18.5], "range_without_RPBE": [0.9, 1.3, 1.3]}}}, "in_rev-vdW-DF2": {"apart": {"Ru(C2H5)Cp(CO)2*": "Ru to 3 Ru; C to 3 Ru; O to 1 Ru; C to 1 Ru", "H*": "H to 3 Ru"}, "along_the_path": {"before": {"eV_against_the_top_on_the_structures_mesh": -0.25, "parting_C5–H6_Å": 1.17, "bonded": "no bond to the slab"}, "top": {"eV_against_the_top_on_the_structures_mesh": 0.0, "parting_C5–H6_Å": 1.59, "bonded": "H to 1 Ru"}, "after": {"eV_against_the_top_on_the_structures_mesh": -0.57, "parting_C5–H6_Å": 2.86, "bonded": "H to 3 Ru"}}, "at_the_top": {"bonds_to_the_slab_Å": {"H6–Ru(s)": [1.69]}, "own_bonds_Å": {"Ru1–C2": 2.23, "C2–C5": 1.42, "Ru1–C9": 2.26, "Ru1–C11": 2.24, "C9–C11": 1.43, "Ru1–C13": 2.27, "C11–C13": 1.44, "Ru1–C15": 2.3, "C13–C15": 1.42, "Ru1–C17": 2.3, "C9–C17": 1.43, "C15–C17": 1.43, "Ru1–C19": 1.88, "C19–O20": 1.15, "Ru1–C21": 1.89, "C21–O22": 1.15}, "bader_charge_e": 0.68, "bader_charges_e": {"Ru1": 0.82, "C2": -0.1, "C5": -0.06, "C9": -0.08, "C11": -0.1, "C13": -0.1, "C15": -0.08, "C17": -0.11, "C19": 0.96, "O20": -1.1, "C21": 0.94, "O22": -1.09}, "work_function_eV": {"the_layer_alone": 6.42, "with_it": 4.49}, "wavenumbers_cm-1": "493i 18 26 32 54 55 61 69 90 94 124 151 190 223 317 332 357 400 440 485 487 499 517 550 581 588 590 652 761 777 817 820 827 854 861 921 944 964 994 1007 1025 1051 1058 1106 1121 1180 1191 1252 1343 1345 1407 1409 1418 1450 1515 1988 2033 3033 3044 3111 3115 3126 3145 3151 3154 3163", "to_the_nearest_spectators_Å": ["H18–O(l) 2.37", "H6–O(l) 2.39", "H16–O(l) 2.42"], "structure_Å": "Ru1 0.00 0.00 5.24; C2 -0.23 -1.46 3.58; H3 -0.61 -2.44 3.87; H4 0.77 -1.49 3.12; C5 -1.17 -0.54 3.05; H6 -1.29 -0.95 1.51; H7 -2.24 -0.67 3.25; H8 -0.87 0.45 2.69; C9 0.59 2.14 5.65; H10 -0.11 2.86 6.08; C11 1.45 1.27 6.38; H12 1.55 1.22 7.46; C13 2.21 0.51 5.42; H14 2.97 -0.24 5.65; C15 1.80 0.90 4.12; H16 2.17 0.50 3.18; C17 0.79 1.91 4.25; H18 0.29 2.42 3.43; C19 0.04 -1.55 6.30; O20 0.11 -2.48 6.98; C21 -1.81 0.26 5.71; O22 -2.88 0.48 6.06; Ru(s) -0.63 -0.69 -0.03; O(l) -0.53 2.53 1.21; O(l) -3.24 -2.30 1.18; O(l) 3.51 0.06 1.21"}}, "notes": ["The two faces' tops are bound in unlike ways, so their difference includes a change of path.", "Where a top lies below the reactants or the products, the barrier is only the rise to the higher of those.", "In RPBE the reactant lies above the free molecule at this structure, so barriers and rates from that state mean little there."], "doubts": ["The barrier to getting through the layer from the gas has no estimate here, and may be what limits this step."], "run_times": ["a search for a fragment's layers with the learned potential PET-MAD (137 atoms): 3,325 s on 16 vCPUs (AMD EPYC).", "anneals by molecular dynamics, and relaxations with a learned potential, and not DFT (116 atoms): 103 s on one shared H100.", "relaxations with a learned potential, and not DFT (116 atoms): 1 s on one shared H100.", "rev-vdW-DF2 relaxation of a slab in our DFT code, 4 runs (116 atoms): 72 to 121 s each on 16 vCPUs (AMD EPYC).", "rev-vdW-DF2 single point on a slab in our DFT code, with a search for lower electronic states, 3 runs (116 atoms): 77 to 1,006 s each on 16 vCPUs (AMD EPYC).", "a search for a fragment's poses with the learned potential PET-MAD (122 atoms): 853 s on 16 vCPUs (AMD EPYC).", "a search for a step's saddles with the learned potential PET-MAD, 2 runs (122 to 138 atoms): 1,455 to 2,289 s each on 16 vCPUs (AMD EPYC).", "a search for a fragment's poses among spectators with the learned potential PET-MAD (138 atoms): 1,635 s on 16 vCPUs (Intel Xeon).", "rev-vdW-DF2 search for a saddle and its ends in our DFT code, with the learned potential PET-MAD choosing the steps (138 atoms): 4,079 s on 16 vCPUs (Intel Xeon).", "r²SCAN+rVV10 single point on a slab in our DFT code, with a search for lower electronic states, 2 runs (116 to 138 atoms): 572 to 611 s each on 16 vCPUs (AMD EPYC).", "optB88-vdW single point on a slab in our DFT code, with a search for lower electronic states, 2 runs (116 to 138 atoms): 109 to 270 s each on 16 vCPUs (AMD EPYC).", "RPBE single point on a slab in our DFT code, with a search for lower electronic states, 2 runs (116 to 138 atoms): 77 to 165 s each on 16 vCPUs (AMD EPYC, Intel Xeon).", "a run of our DFT code that needed more memory (138 atoms): 296 s on 16 vCPUs (AMD EPYC).", "rev-vdW-DF2 single point on a slab in our DFT code, with a search for lower electronic states (138 atoms): 657 s on 32 vCPUs (Intel Xeon).", "rev-vdW-DF2 force constants of an adsorbate by finite differences in our DFT code, 4 runs (138 atoms): 1,438 to 3,075 s each on 16 vCPUs (AMD EPYC, Intel Xeon)."]}